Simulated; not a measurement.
{"formula": "Sc3CoGe2", "space_group": "Pnma", "property": "electric field gradients and quadrupole couplings", "method": {"name": "r²SCAN", "program": "dft", "known_error": "In our tests on 74 crystals, none a known magnet or with a U, 83 quadrupole couplings lay typically 10% from the measured ones, but small ones can be far off, and in four salts with nearly degenerate d orbitals Fe's Mössbauer splittings were mostly 1.6 to 3 times too large."}, "notes": ["The gradients are for atoms at rest. Vzz is the tensor's principal value of largest size. A coupling is the size of eQVzz/h, for the isotope's tabulated quadrupole moment Q (Stone, IAEA, INDC(NDS)-0833, 2021). A site's number counts its element's sites in the structure's order.", "The gradients are those of the magnetic state, whose order, uneven filling of the orbitals or slight distortion can give a site a gradient or an asymmetry that the structure's symmetry forbids. Where it makes a site's atoms differ, the largest is given. An NQR line leaves out the hyperfine field of that order, which would split it.", "The remaining notes are on the crystal's structure and ground state.", "r²SCAN puts the magnetic metals Cr, Fe and Co too low in energy beside many of their compounds, so one that has been made can seem unstable, most of all where that element is among its competing phases.", "r²SCAN can give a metal moments that are too large, or that the real one lacks, and can choose the wrong order."], "caution": "Some of these results are doubtful; see the notes after them.", "values": {"sites": {"Sc1": {"Vzz_1e21_V_per_m2": -1.58, "asymmetry": 0.25, "Vzz_axis": "towards a neighbouring Co", "isotope": "45Sc", "quadrupole_coupling_size_MHz": 8.42, "highest_NQR_line_MHz": 1.79}, "Sc2": {"Vzz_1e21_V_per_m2": -2.14, "asymmetry": 0.95, "Vzz_axis": "towards a neighbouring Ge", "isotope": "45Sc", "quadrupole_coupling_size_MHz": 11.4, "highest_NQR_line_MHz": 2.21}, "Sc3": {"Vzz_1e21_V_per_m2": 2.2, "asymmetry": 0.05, "Vzz_axis": "towards a neighbouring Ge", "isotope": "45Sc", "quadrupole_coupling_size_MHz": 11.7, "highest_NQR_line_MHz": 2.51}, "Co": {"Vzz_1e21_V_per_m2": 10.6, "asymmetry": 0.02, "isotope": "59Co", "quadrupole_coupling_size_MHz": 108, "highest_NQR_line_MHz": 23.1}, "Ge1": {"Vzz_1e21_V_per_m2": 4.35, "asymmetry": 0.12, "isotope": "73Ge", "quadrupole_coupling_size_MHz": 20.6, "highest_NQR_line_MHz": 3.43}, "Ge2": {"Vzz_1e21_V_per_m2": 5.07, "asymmetry": 0.03, "isotope": "73Ge", "quadrupole_coupling_size_MHz": 24.0, "highest_NQR_line_MHz": 4.0}}}, "structure": {"cell": {"a": 10.823, "b": 4.046, "c": 10.054}, "sites": [["Sc", "4c", 0.0511, 0.25, 0.1345], ["Sc", "4c", 0.231, 0.25, 0.8035], ["Sc", "4c", 0.3672, 0.25, 0.0653], ["Co", "4c", 0.1246, 0.25, 0.3816], ["Ge", "4c", 0.316, 0.25, 0.5043], ["Ge", "4c", 0.4935, 0.25, 0.8236]], "relaxed_in": "r²SCAN", "starting_structure": "a calculated one from the Alexandria database"}, "ground_state": {"method": "r²SCAN", "program": "dft", "energy_above_hull_meV_per_atom": 44, "magnetic_order": "ferrimagnetic", "kind_of_order_is_decided_in_this_method": false}, "notes_on_the_results": {"notes": ["At Co, Ge1 and Ge2, a coarser mesh of k-points may change the gradient by up to a quarter, or by 0.04 × 10²¹ V/m² where it is small.", "Where the asymmetry is near 1, Vzz's sign and axis say little.", "The remaining notes are on the crystal's structure and ground state.", "The magnetic order is undecided, since the lowest states are too close to rank with confidence."]}, "run_times": {"this_property": ["r²SCAN single point with electric field gradients, 2 runs (24 atoms, spin-polarised): 2.8 min (440 k-points) and 4.1 min (216 k-points) on 16 vCPUs."]}}